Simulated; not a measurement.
{"formula": "C8H24La2O20P4", "space_group": "P-1", "property": "orbital make-up of the electronic states", "method": {"name": "r²SCAN+rVV10, with Löwdin's projections of the states", "program": "our DFT code", "known_error": "In our tests on 61 crystals, our DFT code and VASP agreed within 0.05 eV on a centre and 1 point on a share nine times in ten, but another choice of orbitals often changes a share by 10 to 60% of itself, and typically moves a centre by 0.1 eV, or by 0.3 for an early metal's d and 0.7 for a metal's p."}, "notes": ["Our DFT code projects the states on free atoms' orbitals, made orthogonal by Löwdin's method, and our own script averages over energy, so counts and shares are approximate.", "A shell's centre is the mean energy of the middle 80% of its filled states, over all its element's atoms, and its marks are the means around their 10% and 90% points. Its count includes its share of the bonds, so a formally empty shell has one too.", "What a shell has below the lowest energy that is counted, as in the 2s bands of N, O and F, is left out, so its count can be short.", "Energies are from the valence-band top, and states are counted down to −12 eV. A shell may have gaps between its marks, so its centre is a mean and needn't be a level. Weight in a distant band can pull a mark far out, and the centre too.", "The shares of the highest filled and the lowest empty state are means over any states that are degenerate with them. Those within 0.3 eV can differ, since a flatter band nearby can outweigh that state.", "The rest of the states lies in shells that aren't named, such as most elements' outer s, or in no orbital, as between the atoms. Most metals' empty p shells aren't projected on, so their neighbours' counts and shares take in part of that weight.", "The d shell of La is wide enough to take in part of the neighbours' states, so its weight in the filled states can be too high.", "The f shell of La is empty in the free atom, so its count is mixed in from other states, and its weight in the filled states depends much on the projection.", "r²SCAN puts the empty f levels of La too low, so their share of the lowest empty states can be too high.", "The remaining notes are on the crystal's structure and ground state.", "The gap in r²SCAN+rVV10 is typically 20 to 30% too narrow, by our tests."], "structure": {"cell": {"a": 6.216, "b": 9.733, "c": 10.36, "alpha": 98.67, "beta": 103.69, "gamma": 108.49}, "sites": [["La", "2i", 0.2371, 0.0268, 0.339], ["H", "2i", 0.0905, 0.6762, 0.7957], ["H", "2i", 0.1078, 0.3627, 0.343], ["H", "2i", 0.2155, 0.2271, 0.1024], ["H", "2i", 0.092, 0.5179, 0.6603], ["H", "2i", 0.0902, 0.3351, 0.8599], ["H", "2i", 0.1604, 0.4918, 0.0863], ["H", "2i", 0.2708, 0.9152, 0.8729], ["H", "2i", 0.2548, 0.7746, 0.5237], ["H", "2i", 0.3188, 0.8512, 1.0043], ["H", "2i", 0.4178, 0.1626, 0.1171], ["H", "2i", 0.3477, 0.6655, 0.5978], ["H", "2i", 0.4087, 0.6355, 0.2983], ["C", "2i", 0.2708, 0.4065, 0.9205], ["C", "2i", 0.3096, 0.4957, 0.0482], ["C", "2i", 0.4311, 0.3169, 0.7321], ["C", "2i", 0.4616, 0.41, 0.8701], ["P", "2i", 0.1826, 0.3139, 0.5961], ["P", "2i", 0.4073, 0.1255, 0.733], ["O", "2i", 0.0356, 0.4095, 0.2761], ["O", "2i", 0.0475, 0.7793, 0.3819], ["O", "2i", 0.1903, 0.0487, 0.7763], ["O", "2i", 0.2075, 0.2598, 0.4572], ["O", "2i", 0.1993, 0.4793, 0.6102], ["O", "2i", 0.2669, 0.1527, 0.1375], ["O", "2i", 0.3051, 0.8328, 0.9055], ["O", "2i", 0.3617, 0.8747, 0.1735], ["O", "2i", 0.3672, 0.7699, 0.6058], ["O", "2i", 0.388, 0.0534, 0.5861]], "relaxed_in": "r²SCAN+rVV10", "starting_structure": "a measured one from the Crystallography Open Database"}, "values": {"filled_shells": {"La 5d": {"electrons_per_atom": 1.1, "centre_eV": -3.92, "lower_mark_eV": -6.6, "upper_mark_eV": -1.7}, "La 4f": {"electrons_per_atom": 0.2, "centre_eV": -2.78, "lower_mark_eV": -5.8, "upper_mark_eV": -1.2}, "H 1s": {"electrons_per_atom": 0.4, "centre_eV": -6.58, "lower_mark_eV": -8.8, "upper_mark_eV": -3.3}, "C 2p": {"electrons_per_atom": 3.0, "centre_eV": -4.33, "lower_mark_eV": -8.9, "upper_mark_eV": -0.6}, "P 3p": {"electrons_per_atom": 1.3, "centre_eV": -5.55, "lower_mark_eV": -8.8, "upper_mark_eV": -3.2}, "O 2p": {"electrons_per_atom": 5.0, "centre_eV": -3.54, "lower_mark_eV": -7.5, "upper_mark_eV": -1.4}}, "shares_within_0.3_eV_of_the_valence_band_top_percent": {"C 2p": 77, "O 2p": 16, "P 3p": 3, "H 1s": 1, "the rest": 4}, "shares_within_0.3_eV_of_the_conduction_band_bottom_percent": {"C 2p": 80, "La 4f": 3, "H 1s": 3, "O 2p": 2, "P 3p": 2, "La 5d": 1, "the rest": 9}, "shares_of_the_highest_filled_state_percent": {"C 2p": 76, "O 2p": 17, "P 3p": 2, "the rest": 4}, "shares_of_the_lowest_empty_state_percent": {"C 2p": 70, "H 1s": 8, "La 4f": 4, "O 2p": 2, "P 3p": 2, "La 5d": 1, "the rest": 14}}, "ground_state": {"method": "r²SCAN+rVV10", "program": "our DFT code", "energy_above_hull_meV_per_atom": 81, "magnetic_order": "none"}, "run_times": {"this_property": ["Our DFT code, r²SCAN+rVV10 single point with density of states (58 atoms, 45 k-points, 420-point k-mesh for the density of states): 3.1 min on 16 vCPUs (AMD EPYC)."]}}